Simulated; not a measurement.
{"formula": "Ba4Ru2WO12", "space_group": "R3m", "property": "Bader charges", "method": {"name": "r²SCAN, with Bader's analysis of the density", "program": "our DFT code", "known_error": "In our tests on over 100 crystals, our DFT code's and VASP's mean charges of an element differed by 0.01 e in the median, and by about 0.3 e at most, in perchlorates, where our DFT code's match a calculation with all the electrons."}, "notes": ["Sites are numbered by element in the order of the structure's list, and are given only where an element's atoms differ by 0.05 e or more.", "A Bader charge is not an oxidation state: in a salt it's usually smaller, and in an alloy it also counts how the atoms share the space.", "Our own script averages the atoms' charges, and gives any maximum of the density on a bond between two like atoms of a non-metal or metalloid to those atoms.", "The values leave out spin–orbit coupling.", "The remaining notes are on the crystal's structure and ground state.", "The magnetic orders were compared without spin–orbit coupling, which is strong on Ru, and can change which is lowest.", "r²SCAN can choose the wrong magnetic order, or give one to a crystal that really has none."], "caution": "The crystal's structure or ground state is in some doubt; see the notes after the results.", "values": {"mean_charges_e": {"Ba": 1.62, "Ru": 2.05, "W": 3.04, "O": -1.14}, "charges_of_unlike_sites_e": {"O1": -1.03, "O2": -1.13, "O3": -1.23, "O4": -1.15}, "mean_basin_volumes_Å3": {"Ba": 21.2, "Ru": 10.0, "W": 8.8, "O": 12.4}}, "structure": {"cell": {"a": 5.71, "c": 27.923}, "sites": [["Ba", "3a", 0, 0, 0], ["Ba", "3a", 0, 0, 0.1542], ["Ba", "3a", 0, 0, 0.4196], ["Ba", "3a", 0, 0, 0.581], ["Ru", "3a", 0, 0, 0.29], ["Ru", "3a", 0, 0, 0.7086], ["W", "3a", 0, 0, 0.8687], ["O", "9b", 0.1593, 0.8407, 0.7424], ["O", "9b", 0.1617, 0.8383, 0.3289], ["O", "9b", 0.1664, 0.8336, 0.9153], ["O", "9b", 0.1744, 0.8256, 0.5034]], "relaxed_in": "r²SCAN", "starting_structure": "a calculated one from the Open Quantum Materials Database"}, "ground_state": {"method": "r²SCAN", "program": "our DFT code", "energy_above_hull_meV_per_atom": 0, "magnetic_order": "ferrimagnetic"}, "notes_on_the_results": {"notes": ["The remaining notes are on the crystal's structure and ground state.", "Without a U, the gap in r²SCAN of a compound with moments on an open d shell can be several times too narrow."]}, "run_times": {"this_property": ["Our DFT code, r²SCAN single point with Bader charges (19 atoms, 196 k-points, spin-polarised): 36 s on 16 vCPUs (AMD EPYC)."]}}